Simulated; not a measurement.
{"formula": "ScPd6Al", "space_group": "P4/mmm", "property": "electric field gradients and quadrupole couplings", "method": {"name": "r²SCAN", "program": "our DFT code", "known_error": "In our tests on 74 crystals, 83 quadrupole couplings of various elements lay typically 10% from the measured ones, and within 25% four times in five, though small ones can be far off."}, "notes": ["The gradients are for atoms at rest. Vzz is the tensor's principal value of largest size. A coupling is the size of eQVzz/h, for the isotope's tabulated quadrupole moment Q (Stone, IAEA, INDC(NDS)-0833, 2021). A site's number counts its element's sites in the structure's order."], "caution": "Some of these results are doubtful; see the notes after them.", "structure": {"cell": {"a": 3.935, "c": 7.798}, "sites": [["Sc", "1a", 0, 0, 0], ["Pd", "1c", 0.5, 0.5, 0], ["Pd", "1d", 0.5, 0.5, 0.5], ["Pd", "4i", 0, 0.5, 0.2591], ["Al", "1b", 0, 0, 0.5]], "relaxed_in": "r²SCAN", "starting_structure": "a calculated one from the Alexandria database"}, "values": {"sites": {"Sc": {"Vzz_1e21_V_per_m2": -0.05, "asymmetry": 0.0, "isotope": "45Sc", "quadrupole_coupling_size_MHz": 0.292, "highest_NQR_line_MHz": 0.063}, "Pd1": {"Vzz_1e21_V_per_m2": -10.5, "asymmetry": 0.0, "isotope": "105Pd", "quadrupole_coupling_size_MHz": 167, "highest_NQR_line_MHz": 50.0}, "Pd2": {"Vzz_1e21_V_per_m2": -2.76, "asymmetry": 0.0, "isotope": "105Pd", "quadrupole_coupling_size_MHz": 44.1, "highest_NQR_line_MHz": 13.2}, "Pd3": {"Vzz_1e21_V_per_m2": -5.66, "asymmetry": 0.14, "isotope": "105Pd", "quadrupole_coupling_size_MHz": 90.3, "highest_NQR_line_MHz": 27.0}, "Al": {"Vzz_1e21_V_per_m2": -0.3, "asymmetry": 0.0, "Vzz_axis": "along c", "isotope": "27Al", "quadrupole_coupling_size_MHz": 1.06, "highest_NQR_line_MHz": 0.318}}}, "ground_state": {"method": "r²SCAN", "program": "our DFT code", "energy_above_hull_meV_per_atom": 21, "magnetic_order": "none"}, "notes_on_the_results": {"notes": ["By Löwdin's projections, Al's p orbital along the axis of Vzz holds 0.71 electrons, and the two across it 0.66 each on average. These counts move charge from anions to cations, so they compare only between sites with like neighbours, and to about 0.03 electron. In our tests an imbalance of under 0.2 electron followed the gradient poorly.", "The gradient at Pd1, Pd2 and Pd3 is what is left of large parts that cancel. In our repeats of gradients over 0.3 × 10²¹ V/m² that passed our other checks, our DFT code's and VASP's sizes differed by over a quarter at 3 of 36 sites of Pd and 12 of 55 of Pt.", "At Sc, Pd1, Pd2 and Pd3, a coarser mesh of k-points may change the gradient by up to a quarter, or by 0.04 × 10²¹ V/m² where it is small."]}, "run_times": {"this_property": ["Our DFT code, r²SCAN single point with electric field gradients (8 atoms, 3,150 k-points): 14 s on 16 vCPUs (AMD EPYC).", "Our DFT code, r²SCAN single point with electric field gradients (8 atoms, 1,536 k-points): 28 s on 4 vCPUs (AMD EPYC).", "Our DFT code, r²SCAN single point (8 atoms, 810 k-points): 24 s on 4 vCPUs (AMD EPYC).", "Together these used 7.2 vCPU-minutes."]}}